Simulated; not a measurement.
{"formula": "Ba2P2TeO9", "space_group": "P-1", "property": "surface energy and band edges", "of": {"face": "(0 1 1)", "termination": "O, with O at 0.34 Å and Te at 0.60 Å beneath it as cut"}, "method": {"name": "r²SCAN on a slab, with HSE06 for the band edges that are marked so", "program": "dft", "known_error": "In our tests on ten faces, ionisation energies were on average 0.4 eV off in HSE06 and 0.8 in r²SCAN, and up to 1.1 and 1.7 too low (MgO), and seven faces' affinities 0.3 and 0.4 eV off on average, and up to 0.9 and 1.2; the surface energy is untested."}, "notes": ["The band edges are the crystal's own, and leave out the face's states in the gap.", "The cut breaks 8.4 Ba–O (2.69 to 2.90 Å) and 2.8 Te–O (2.14 Å) bonds per nm², for the two new faces together.", "The slab is bare and stoichiometric. A learned potential (PET-OMat) chose its cut and starting positions, from which r²SCAN relaxed it, with its middle held. A reconstruction may have been missed.", "The values leave out spin–orbit coupling.", "The remaining notes are on the crystal's structure and ground state.", "The gap in r²SCAN is typically 20 to 30% too narrow, by our tests."], "values": {"surface_energy_J_per_m2": 0.38, "ionisation_energy_eV": 6.62, "electron_affinity_eV": 2.47, "ionisation_energy_hse06_eV": 7.36, "electron_affinity_hse06_eV": 2.2, "gap_at_face_eV": 3.79, "filled_surface_states_above_valence_top_eV": 0.16, "empty_surface_states_below_conduction_bottom_eV": 0.21, "tensile_surface_stress_averaged_over_directions_N_per_m": 0.3, "outer_atoms_move_out_from_slab_middle_A": {"O": -0.19}}, "structure": {"cell": {"a": 6.955, "b": 7.407, "c": 8.934, "alpha": 76.84, "beta": 80.1, "gamma": 75.66}, "sites": [["Ba", "2i", 0.1027, 0.3834, 0.2434], ["Ba", "2i", 0.3673, 0.8052, 0.4173], ["P", "2i", 0.1381, 0.1213, 0.6463], ["P", "2i", 0.3775, 0.5193, 0.8172], ["Te", "2i", 0.3525, 0.8883, 0.9555], ["O", "2i", 0.0366, 0.7083, 0.3494], ["O", "2i", 0.0687, 0.9352, 0.6745], ["O", "2i", 0.199, 0.5261, 0.94], ["O", "2i", 0.2767, 0.1104, 0.7763], ["O", "2i", 0.2799, 0.149, 0.4942], ["O", "2i", 0.3302, 0.5211, 0.6568], ["O", "2i", 0.3792, 0.0726, 0.0998], ["O", "2i", 0.4476, 0.6544, 0.1439], ["O", "2i", 0.4688, 0.6999, 0.8051]], "relaxed_in": "r²SCAN", "starting_structure": "a calculated one from the Materials Project", "slab": {"atoms": 84, "thickness_A": 18.2, "surface_cell": {"a": 6.95, "b": 10.22, "gamma": 88.3}}}, "ground_state": {"method": "r²SCAN", "program": "dft", "energy_above_hull_meV_per_atom": 0, "magnetic_order": "none"}, "run_times": {"this_property": ["The learned potential PET-OMat, first guess at the structure, which DFT may not use (28 atoms): 13 s on 4 vCPUs (AMD EPYC).", "The learned potential PET-OMat, screening and relaxations of candidate slabs, 3 runs (at most 128 atoms): from 2.6 min (1 face) to 19 min (15 faces) on 16 vCPUs, summing to 26 min.", "r²SCAN relaxation in a fixed cell, 8 runs (cell with vacuum): from 31 s (56 atoms, 6 k-points, 9 steps) to 77 s (84 atoms, 6 k-points, 12 steps) on 16 vCPUs (AMD EPYC), summing to 6.5 min.", "r²SCAN single point, 13 runs: from 9 s (28 atoms, 36 k-points) to 44 s (84 atoms, 9 k-points, cell with vacuum) on 16 vCPUs (AMD EPYC), summing to 4.7 min.", "r²SCAN single point (28 atoms, 24 k-points): 19 s on 4 vCPUs (AMD EPYC).", "r²SCAN single point with band energies, 4 runs (84 atoms, cell with vacuum): from 69 s to 1.7 min (both of those: 9 k-points, bands at 20 k-points) on 16 vCPUs (AMD EPYC), summing to 5.7 min.", "r²SCAN single point with band energies (28 atoms, 18 k-points, bands at 1 k-point): 15 s on 4 vCPUs (AMD EPYC).", "HSE06 single point with band energies (28 atoms, 18 k-points, bands at 3 k-points): 31 s on 16 vCPUs (AMD EPYC).", "HSE06 single point, 3 runs (56 atoms, 4 k-points, cell with vacuum): 22 to 28 min each on 16 vCPUs (AMD EPYC), summing to 77 min.", "Together these used 32 vCPU-hours.", "These runs were for 4 cuts of its faces together."]}}